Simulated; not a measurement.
{"formula": "Y4GaTe3", "space_group": "Cmmm", "property": "Bader charges", "method": {"name": "r²SCAN+rVV10, with Bader's analysis of the density", "program": "our DFT code", "known_error": "In our tests on over 100 crystals, our DFT code's and VASP's mean charges of an element differed by 0.01 e in the median, and by about 0.3 e at most, in perchlorates, where our DFT code's match a calculation with all the electrons."}, "notes": ["Sites are numbered by element in the order of the structure's list, and are given only where an element's atoms differ by 0.05 e or more.", "A Bader charge is not an oxidation state: in a salt it's usually smaller, and in an alloy it also counts how the atoms share the space.", "Our own script averages the atoms' charges, and gives any maximum of the density on a bond between two like atoms of a non-metal or metalloid to those atoms.", "Electrons between the atoms, as in an electride, count as an atom's unless the density has a maximum there.", "The values leave out spin–orbit coupling."], "caution": "The crystal's structure or ground state is in some doubt; see the notes after the results.", "structure": {"cell": {"a": 8.715, "b": 12.203, "c": 4.28}, "sites": [["Y", "4g", 0.2739, 0, 0], ["Y", "4j", 0, 0.266, 0.5], ["Ga", "2c", 0.5, 0, 0.5], ["Te", "2d", 0, 0, 0.5], ["Te", "4e", 0.25, 0.25, 0]], "relaxed_in": "r²SCAN+rVV10", "starting_structure": "a calculated one from the Alexandria database"}, "values": {"mean_charges_e": {"Y": 1.66, "Ga": -2.2, "Te": -1.48}, "charges_of_unlike_sites_e": {"Te1": -1.42, "Te2": -1.52}, "mean_basin_volumes_Å3": {"Y": 17.2, "Ga": 36.3, "Te": 40.8}}, "ground_state": {"method": "r²SCAN+rVV10", "program": "our DFT code", "energy_above_hull_meV_per_atom": 11, "magnetic_order": "none"}, "notes_on_the_results": {"notes": ["The remaining notes are on the crystal's structure and ground state.", "The crystal lies 11 meV per atom above another structure of this formula, one from Alexandria in space group P2/c."]}, "run_times": {"this_property": ["Our DFT code, r²SCAN+rVV10 single point with Bader charges (8 atoms, 384 k-points): 31 s on 4 vCPUs (AMD EPYC)."]}}